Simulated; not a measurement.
{"formula": "Ba4Cu2O7", "space_group": "P2_1/c", "property": "lattice thermal conductivity", "of": {"temperature_K": 600}, "method": {"name": "the phonons' Boltzmann equation with three-phonon, four-phonon and isotope scattering, and wave-like tunnelling between branches, on forces from r²SCAN", "program": "The DFT code, phono3py 4.13 and FourPhonon 1.3, with our own scripts for the force constants", "known_error": "In our test of r²SCAN near 300 K on 7 crystals with such strongly damped phonons, it was typically a factor of 1.4 from the measured value, and mostly too low."}, "notes": ["The crystal is taken as perfectly ordered, and any mixing of its elements on one kind of site, as in a solid solution, would usually lower the conductivity, and greatly if their masses differ widely.", "The conductivity is a mean over directions, for the perfect lattice as it is at 0 K, whether or not that survives to this temperature.", "The force constants were fitted to the forces in 70 randomly displaced supercells, with Born charges found by perturbation theory with r²SCAN.", "The strongest bonds set the cubic forces' share, which says little of a loosely held atom.", "The carriers' medians are weighted by the heat that each mode carries, and that of the free path needn't be the product of the other two. These medians follow whichever modes still carry the heat, so more scattering can raise them.", "Branches are counted from the lowest at each wavevector.", "The phonons' mesh has 315 wavevectors, and a listed mode's share of the heat is that of all its equivalent wavevectors together. The modes nearest Γ also stand for the longer waves that the mesh misses, so their shares, and those of the lowest frequencies, depend on the mesh.", "Tunnelling between branches is in the conductivity, and is left out of the shares of the heat and of the medians.", "The grains' walls are taken to scatter every phonon. The values by axis within one grain have the bulk crystal's tunnelling.", "An element's sites are numbered in the order in which the structure lists them.", "Wavevectors q are in the reciprocal axes of the conventional cell.", "The remaining notes are on the crystal's structure and ground state.", "In our tests on oxides and fluorides of Cu or Ag that is beyond divalent, the gap in r²SCAN was typically 45 to 65% narrower than HSE06's, which may itself be too wide."], "caution": "Some of these results are doubtful; see the notes after them.", "structure": {"cell": {"a": 7.016, "b": 5.73, "c": 11.353, "beta": 113.91}, "sites": [["Ba", "4e", 0.2869, 0.2407, 0.9387], ["Ba", "4e", 0.2871, 0.7361, 0.7051], ["Cu", "4e", 0.0002, 0.7451, 0.3838], ["O", "2a", 0, 0, 0], ["O", "4e", -0.0001, 0.0201, 0.7232], ["O", "4e", 0.2938, 0.2399, 0.6851], ["O", "4e", 0.2943, 0.743, 0.9616]], "relaxed_in": "r²SCAN", "starting_structure": "a guess, made by putting other elements into another crystal's structure, and relaxing or resizing it with learned potentials"}, "values": {"conductivity_W_per_m_K": 2.0, "conductivity_by_axis_W_per_m_K": {"a": 2.1, "b": 1.9, "c": 2.0}, "isotopically_pure_conductivity_W_per_m_K": 2.0, "conductivity_in_100_nm_grains_W_per_m_K": 1.6, "conductivity_by_axis_within_one_100_nm_grain_W_per_m_K": {"a": 1.5, "b": 1.5, "c": 1.6}, "frequency_below_which_heat_is_carried_in_100_nm_grains_cm-1": {"50%": 52, "90%": 124}, "percent_of_heat_by_the_lowest_three_branches_in_100_nm_grains": 65, "lattice_thermal_diffusivity_mm2_per_s": 0.81, "isochoric_heat_capacity_MJ_per_m3_K": 2.47, "heat_carriers": {"median_free_path_nm": 25, "median_speed_km_per_s": 2.5, "median_lifetime_ps": 8.4, "percent_of_heat_capacity_that_carries_half_the_heat": 0.43}, "frequency_below_which_heat_is_carried_cm-1": {"50%": 43, "90%": 107}, "percent_of_heat_by_frequency_cm-1": {"0 to 20": 15, "20 to 40": 31, "40 to 60": 22, "60 to 80": 16, "80 to 100": 5, "100 to 120": 4, "120 to 140": 2, "140 to 160": 1, "over 160": 5}, "percent_of_heat_by_branch": {"1": 26, "2": 23, "3": 23, "4": 3, "5": 7, "6": 1, "7 to 78": 16}, "modes_that_carry_the_most_heat": [{"branch": 2, "at": "q = (1/7, 0, 0)", "equivalent_wavevectors": 2, "frequency_cm-1": 18, "speed_km_per_s": 2.4, "lifetime_ps": 72, "percent_of_heat": 3.0}, {"branch": 3, "at": "q = (0, 1/9, 1/5)", "equivalent_wavevectors": 4, "frequency_cm-1": 43, "speed_km_per_s": 4.6, "lifetime_ps": 12, "percent_of_heat": 2.9}, {"branch": 1, "at": "q = (1/7, 0, 0)", "equivalent_wavevectors": 2, "frequency_cm-1": 18, "speed_km_per_s": 2.3, "lifetime_ps": 71, "percent_of_heat": 2.8}, {"branch": 1, "at": "q = (0, 1/9, 0)", "equivalent_wavevectors": 2, "frequency_cm-1": 16, "speed_km_per_s": 2.5, "lifetime_ps": 68, "percent_of_heat": 2.8}, {"branch": 3, "at": "q = (1/7, 0, 0)", "equivalent_wavevectors": 2, "frequency_cm-1": 39, "speed_km_per_s": 5.1, "lifetime_ps": 14, "percent_of_heat": 2.8}, {"branch": 3, "at": "q = (1/7, 1/9, −1/5)", "equivalent_wavevectors": 4, "frequency_cm-1": 47, "speed_km_per_s": 4.5, "lifetime_ps": 9.7, "percent_of_heat": 2.4}, {"branch": 3, "at": "q = (0, 0, 1/5)", "equivalent_wavevectors": 2, "frequency_cm-1": 31, "speed_km_per_s": 4.7, "lifetime_ps": 17, "percent_of_heat": 2.4}, {"branch": 3, "at": "q = (1/7, 1/9, 0)", "equivalent_wavevectors": 4, "frequency_cm-1": 47, "speed_km_per_s": 4.6, "lifetime_ps": 9.3, "percent_of_heat": 2.3}], "heat_capacity_weighted_anharmonic_linewidth_percent_of_frequency": 7.0, "that_linewidth_without_four_phonon_scattering_percent": 4.4, "cubic_forces_at_classical_thermal_displacements_percent_of_harmonic": 26, "four_phonon_percent_of_heat_carrying_phonons_scattering": 10, "tunnelling_percent_of_conductivity": 18}, "ground_state": {"method": "r²SCAN", "program": "dft", "energy_above_hull_meV_per_atom": 0, "magnetic_order": "none"}, "notes_on_the_results": {"notes": ["The conductivity would be 10% higher without four-phonon scattering, and unchanged in the relaxation-time approximation.", "Our own correction for the longest sound waves, which phono3py's mesh samples poorly, gives 14% of the conductivity.", "Tunnelling isn't calculated again for the mean values without four-phonon scattering, with one isotope of each element and in grains, but is held at 0.35 W/(m K).", "By the fitted force constants, the lowest optical mode at Γ is 71 cm⁻¹, moving the atoms mostly along b, with 83% of its kinetic energy on Ba (67% on Ba2 and 15% on Ba1) and 11% on Cu; and the lowest mode of the waves that double the cell, at q = (0, 0, 1/2), is 41 cm⁻¹, with 73% of its kinetic energy on Ba (37% on Ba2 and 36% on Ba1), 14% on Cu and 13% on O.", "At 600 K its phonons are strongly damped. Heat then also shifts their frequencies, which is left out, and can change the value by a third or more.", "A separate calculation of its harmonic spectrum, by frozen waves, found no imaginary mode at its own wavevectors."]}, "run_times": {"this_property": ["Drawing of randomly displaced supercells: 2 s on 4 vCPUs (AMD EPYC).", "r²SCAN single point, 74 runs: from 16 s (104 atoms, 4 k-points) to 1.8 min (130 atoms, 12 k-points) on 16 vCPUs (AMD EPYC), summing to 47 min.", "r²SCAN DFPT permittivity and Born charges with their ground state (26 atoms, 60 k-points, further k-points of its own for the field's response): 59 s on 16 vCPUs (AMD EPYC).", "phono3py and FourPhonon, phonon Boltzmann transport with three-phonon scattering and randomly sampled four-phonon processes, after a fit of force constants to given forces (26 atoms, 315 three-phonon q-points): 15 min on 16 vCPUs (AMD EPYC).", "Together these used 17 vCPU-hours."]}}